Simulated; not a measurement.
{"material": "Co₂Si on AlN(000-1)", "family": "contacts to nitride semiconductors", "design": {"semiconductor": "AlN", "face": "(000-1)", "contact": "Co2Si"}, "name": "Co₂Si on AlN(000-1)", "semiconductor": "AlN", "semiconductor_face": "(000-1)", "contact": "Co2Si", "contact_structure": "Co₂Si type", "contact_space_group": "Pnma", "spin": "parallel moments", "terminating_element": null, "segregated_element": null, "method": "Periodic cells of alternating semiconductor and contact, each with two interfaces and its own orientation of the contact, which takes the strain. The learned potential PET-MAD chose each cell's endings and arrangement. Our DFT code then relaxed all but the semiconductor's middle in r²SCAN (PAW, 480 eV). A barrier joins r²SCAN's Fermi level to the bulk's HSE06 band edges through the electrostatic potential in that middle, with spin–orbit coupling in the valence edge. It is the named face's, and the interface energy is the mean of that face's and the opposite one's. The interface energy is against the bulk semiconductor and the strained contact, whose strain energy is the learned potential's, at the chemical potentials given, which are in the middle of any range that is left free, and against the pure element for any added atoms. That with no reservoir has each cell at the potentials that favour it least, of those that the two crystals allow. A relaxation has settled once its forces are under 0.12 eV/Å and the next step promises under 0.03 eV, or once they are under 0.35 eV/Å and two steps have gained under 0.03 eV.", "check_against_measurements": {"summary": "This method failed its comparison with measurements on such contacts. Against published electron barriers of 13 contacts on GaN and AlN, it was 1.16 eV off (root mean square), though studies of n-type and p-type layers differ by more than that among themselves. Within one study, the difference between two contacts was 1.00 eV off, which is worse than the 0.42 eV of predicting none. AlGaN₂, BN, most compounds and interface energies are unchecked. That comparison came before the search was made to favour stoichiometric faces, and a rerun of most of its cases was still worse than predicting none. The calculated gaps of GaN and AlN are 3.15 and 5.61 eV, against a measured 3.43 (Liu et al., MRS Proceedings) and 6.02 (Physical Review B 82, 075208, 2010). So these values are this method's, and aren't known to be a real contact's.", "properties": {}}, "notes": ["with one cell, the barrier is that of the arrangement found, and another search could give a different one", "on this polar face the barrier is rough, as the potential's slope in the semiconductor's middle is followed in a straight line to the face", "every interface is clean and at 0 K; the search lets the outer 3 to 4 Å of each crystal mix, which for a reactive metal can take up most or all of the contact, as that may be only 11 Å thick", "the search is short and can miss the lowest arrangement, and the barriers have no image lowering or band bending", "the k-mesh is shifted to leave out the zone's centre, so states at a band's very edge aren't sampled; a negative barrier means that the Fermi level lies in the band, and its size is rough", "VASP supplied the band edges' small steps from the k-mesh to the true extrema, and the spin–orbit shift", "in choosing the cells, any more or less N than a stoichiometric face has was priced at whichever end of the semiconductor's range of chemical potentials favours it least", "the learned potential has no spin; in r²SCAN the moments were set parallel and no other order was tried, though the real crystal may be antiferromagnetic or nonmagnetic", "the search could add or remove outer atoms, so the element that meets the contact needn't be the one that usually ends this face"], "caution": "Some of these results are doubtful; see the notes after them.", "electron_barrier_eV": 3.25, "hole_barrier_eV": 2.36, "hse06_band_gap_eV": 5.61, "interface_energy_J_per_m2": 2.65, "interface_energy_with_no_reservoir_J_per_m2": 2.91, "values_are": "means over the cells", "cells_without_a_result": 0, "barrier_standard_error_eV": 0.27, "barrier_standard_error_is": "from the 0.27 eV by which such a contact's cells usually scatter", "chemical_potentials_against_the_elements_eV": {"Al": -1.63, "N": -1.63, "Co": -0.25, "Si": -0.5}, "cells": [{"contact_face": "(011)", "contact_strains_percent": [2.3, -4.0], "area_angstrom2": 75.2, "formula": "Al81Co70N81Si40", "electron_barrier_eV": 3.25, "hole_barrier_eV": 2.36, "interface_energy_J_per_m2": 2.65, "rough_electron_barrier_at_the_opposite_face_eV": 3.39, "k_mesh": [4, 4, 1], "largest_force_eV_per_angstrom": 0.67, "relaxation_settled": false, "thickest_mixed_layer_angstrom": 0.0, "contact_atoms": 110, "contact_atoms_over_3.6_angstrom_from_the_semiconductors": 81, "structure_from_the_learned_potential": {"lattice_angstrom": [[9.318, 0.0, 0.0], [4.659, 8.069, 0.0], [0.738, 0.628, 38.527]], "species": ["Co", "Co", "Co", "Co", "Co", "Co", "Co", "Co", "Co", "Co", "Co", "Co", "Co", "Co", "Co", "Co", "Si", "Si", "Si", "Si", "Co", "Si", "Si", "Si", "Si", "Co", "Co", "Co", "Al", "Al", "Al", "Al", "Al", "Al", "Al", "Al", "Al", "N", "N", "N", "N", "N", "N", "N", "N", "N", "Al", "Al", "Al", "Al", "Al", "Al", "Al", "Al", "Al", "N", "N", "N", "N", "N", "N", "N", "N", "N", "Al", "Al", "Al", "Al", "Al", "Al", "Al", "Al", "Al", "N", "N", "N", "N", "N", "N", "N", "N", "N", "Al", "Al", "Al", "Al", "Al", "Al", "Al", "Al", "Al", "N", "N", "N", "N", "N", "N", "N", "N", "N", "Al", "Al", "Al", "Al", "Al", "Al", "Al", "Al", "Al", "N", "N", "N", "N", "N", "N", "N", "N", "N", "Al", "Al", "Al", "Al", "Al", "Al", "Al", "Al", "Al", "N", "N", "N", "N", "N", "N", "N", "N", "N", "Al", "Al", "Al", "Al", "Al", "Al", "Al", "Al", "Al", "N", "N", "N", "N", "N", "N", "N", "N", "N", "Al", "Al", "Al", "Al", "Al", "Al", "Al", "Al", "Al", "N", "N", "N", "N", "N", "N", "N", "N", "N", "Al", "Al", "Al", "Al", "Al", "Al", "Al", "Al", "Al", "N", "N", "N", "N", "N", "N", "N", "N", "N", "Si", "Si", "Si", "Si", "Co", "Co", "Co", "Si", "Co", "Si", "Si", "Si", "Co", "Co", "Co", "Co", "Co", "Co", "Co", "Co", "Co", "Co", "Co", "Co", "Co", "Co", "Si", "Si", "Si", "Si", "Si", "Si", "Si", "Si", "Co", "Co", "Co", "Co", "Co", "Co", "Co", "Co", "Co", "Co", "Co", "Co", "Co", "Co", "Co", "Co", "Si", "Si", "Si", "Si", "Si", "Si", "Si", "Si", "Co", "Co", "Co", "Co", "Co", "Co", "Co", "Co", "Co", "Co", "Co", "Co", "Co", "Co", "Co", "Co", "Si", "Si", "Si", "Si", "Si", "Si", "Si", "Si"], "cartesian_positions_angstrom": [[6.518, 0.76, -15.682], [9.662, 3.381, -15.684], [7.33, 7.409, -15.669], [4.184, 4.782, -15.662], [6.638, 4.968, -14.91], [4.06, 1.365, -14.818], [11.047, 5.406, -14.827], [8.974, 0.954, -14.808], [5.177, 6.806, -14.696], [9.597, 7.275, -14.622], [2.592, 3.238, -14.628], [7.525, 2.796, -14.616], [1.83, 0.95, -13.62], [12.105, 7.268, -13.607], [8.761, 4.988, -13.575], [5.121, 3.206, -13.54], [6.283, 1.156, -13.42], [9.819, 2.945, -13.4], [7.586, 7.046, -13.349], [3.884, 5.148, -13.339], [6.062, 5.507, -12.729], [4.921, 7.556, -12.661], [10.097, 6.632, -12.582], [3.094, 2.617, -12.581], [7.208, 3.563, -12.559], [8.373, 1.445, -12.483], [11.171, 4.612, -12.51], [4.28, 0.662, -12.468], [6.197, 5.378, -10.343], [3.127, 0.006, -10.319], [12.358, 5.333, -10.312], [10.897, 2.766, -10.299], [9.382, 5.357, -10.297], [10.824, 8.056, -10.23], [4.654, 2.672, -10.232], [7.787, 2.679, -10.201], [9.302, 0.014, -10.18], [7.791, 6.27, -9.745], [1.571, 0.925, -9.731], [4.606, 6.255, -9.7], [6.2, 3.568, -9.671], [9.33, 3.59, -9.657], [7.72, 0.882, -9.673], [10.879, 6.295, -9.612], [3.142, 3.58, -9.606], [4.659, 0.9, -9.64], [7.767, 6.272, -7.796], [1.565, 0.908, -7.775], [4.646, 6.259, -7.772], [6.206, 3.59, -7.748], [9.327, 3.592, -7.734], [7.752, 0.895, -7.724], [10.874, 6.277, -7.712], [3.114, 3.588, -7.709], [4.655, 0.896, -7.712], [0.005, -0.002, -7.215], [6.213, 5.385, -7.202], [7.757, 8.06, -7.193], [7.765, 2.691, -7.187], [9.31, 5.383, -7.176], [1.555, 2.685, -7.171], [12.425, 5.38, -7.153], [4.667, 2.686, -7.156], [6.209, 0.003, -7.157], [0.005, -0.002, -5.279], [10.871, 2.686, -5.26], [12.428, 5.381, -5.25], [7.76, 8.063, -5.271], [4.663, 2.69, -5.25], [6.214, 5.383, -5.278], [10.871, 8.069, -5.248], [7.766, 2.692, -5.266], [9.312, 5.382, -5.263], [7.77, 0.896, -4.693], [9.317, 3.586, -4.689], [10.868, 6.274, -4.684], [1.552, 0.892, -4.691], [3.105, 3.584, -4.683], [4.664, 6.279, -4.69], [4.654, 0.893, -4.686], [6.215, 3.59, -4.689], [7.761, 6.276, -4.687], [7.765, 0.897, -2.781], [9.318, 3.586, -2.781], [10.871, 6.276, -2.781], [1.553, 0.897, -2.781], [3.106, 3.586, -2.781], [4.659, 6.276, -2.781], [4.659, 0.897, -2.781], [6.212, 3.586, -2.781], [7.765, 6.276, -2.781], [0.0, 0.0, -2.193], [10.871, 2.69, -2.193], [12.424, 5.38, -2.193], [7.765, 8.069, -2.193], [4.659, 2.69, -2.193], [6.212, 5.38, -2.193], [10.871, 8.069, -2.193], [7.765, 2.69, -2.193], [9.318, 5.38, -2.193], [0.0, 0.0, -0.294], [10.871, 2.69, -0.294], [12.424, 5.38, -0.294], [7.765, 8.069, -0.294], [4.659, 2.69, -0.294], [6.212, 5.38, -0.294], [10.871, 8.069, -0.294], [7.765, 2.69, -0.294], [9.318, 5.38, -0.294], [7.765, 0.897, 0.294], [9.318, 3.586, 0.294], [10.871, 6.276, 0.294], [1.553, 0.897, 0.294], [3.106, 3.586, 0.294], [4.659, 6.276, 0.294], [4.659, 0.897, 0.294], [6.212, 3.586, 0.294], [7.765, 6.276, 0.294], [7.765, 0.897, 2.193], [9.318, 3.586, 2.193], [10.871, 6.276, 2.193], [1.553, 0.897, 2.193], [3.106, 3.586, 2.193], [4.659, 6.276, 2.193], [4.659, 0.897, 2.193], [6.212, 3.586, 2.193], [7.765, 6.276, 2.193], [0.0, 0.0, 2.781], [10.871, 2.69, 2.781], [12.424, 5.38, 2.781], [7.765, 8.069, 2.781], [4.659, 2.69, 2.781], [6.212, 5.38, 2.781], [10.871, 8.069, 2.781], [7.765, 2.69, 2.781], [9.318, 5.38, 2.781], [-0.0, -0.0, 4.665], [10.874, 2.69, 4.672], [12.422, 5.381, 4.681], [7.768, 8.071, 4.674], [4.658, 2.688, 4.673], [6.212, 5.379, 4.681], [10.871, 8.067, 4.68], [7.764, 2.689, 4.679], [9.324, 5.382, 4.675], [7.769, 0.89, 5.276], [9.323, 3.586, 5.267], [10.872, 6.278, 5.294], [1.548, 0.894, 5.277], [3.107, 3.584, 5.287], [4.655, 6.284, 5.275], [4.66, 0.898, 5.288], [6.204, 3.579, 5.278], [7.77, 6.28, 5.266], [9.327, 3.591, 7.153], [7.775, 6.279, 7.152], [1.546, 0.896, 7.16], [7.773, 0.894, 7.162], [4.66, 6.287, 7.162], [6.195, 3.577, 7.172], [3.109, 3.58, 7.18], [4.656, 0.904, 7.183], [10.868, 6.275, 7.199], [6.214, 5.388, 7.706], [7.774, 2.685, 7.723], [9.308, 5.368, 7.774], [3.092, 0.01, 7.773], [3.125, 5.376, 7.78], [1.555, 2.675, 7.785], [6.224, 0.02, 7.791], [4.638, 2.679, 7.831], [9.32, 0.007, 7.839], [6.269, 5.366, 9.567], [7.786, 2.75, 9.584], [7.732, 8.041, 9.652], [12.432, 5.403, 9.66], [10.832, 2.669, 9.668], [10.898, 8.063, 9.676], [9.302, 5.361, 9.695], [0.014, 0.019, 9.74], [4.656, 2.689, 9.751], [6.225, 3.596, 10.116], [10.873, 6.273, 10.156], [7.747, 6.292, 10.209], [4.721, 6.258, 10.247], [9.329, 3.548, 10.266], [4.641, 0.838, 10.299], [3.047, 3.598, 10.321], [7.778, 0.965, 10.327], [1.57, 0.899, 10.41], [2.383, 3.991, 11.955], [5.251, 5.987, 11.942], [7.768, 1.706, 11.995], [4.568, 0.219, 11.984], [6.607, 3.914, 11.998], [10.539, 6.039, 12.049], [7.529, 6.65, 12.218], [1.538, 1.024, 12.296], [9.591, 3.094, 12.402], [8.578, 4.98, 13.062], [4.767, 3.48, 13.077], [11.807, 7.52, 13.094], [3.505, 5.481, 13.197], [5.893, 1.488, 13.222], [5.089, 7.502, 13.592], [3.357, 0.792, 13.799], [2.732, 3.082, 13.95], [9.718, 7.173, 14.034], [7.334, 3.347, 14.142], [8.223, 1.18, 14.166], [5.889, 5.246, 14.135], [10.587, 4.927, 14.214], [1.248, 1.382, 14.95], [12.136, 6.9, 15.189], [5.096, 2.854, 15.191], [8.263, 5.466, 15.198], [3.648, 4.774, 15.301], [5.983, 0.745, 15.322], [9.292, 3.216, 15.154], [6.87, 7.233, 15.055], [10.264, 5.953, 16.188], [3.226, 1.818, 16.09], [6.472, 4.342, 16.186], [8.843, 0.312, 16.188], [7.385, 2.243, 16.348], [5.059, 6.304, 16.308], [11.21, 3.643, 16.32], [8.802, 7.716, 16.271], [11.341, 7.973, 17.294], [4.346, 3.932, 17.284], [8.838, 4.243, 17.244], [1.823, 0.199, 17.153], [9.66, 2.035, 17.402], [7.308, 6.066, 17.432], [12.159, 5.747, 17.444], [5.137, 1.706, 17.423], [9.762, 6.348, 18.363], [2.777, 2.284, 18.329], [13.627, 7.741, 18.367], [6.637, 3.698, 18.368], [5.187, 5.663, 18.49], [7.514, 1.626, 18.521], [10.749, 4.106, 18.494], [3.73, 0.073, 18.478], [11.763, 6.781, 19.436], [4.768, 2.733, 19.431], [8.009, 5.213, 19.416], [1.021, 1.187, 19.408], [8.898, 3.123, 19.552], [6.553, 7.181, 19.544], [3.411, 4.544, 19.575], [5.724, 0.512, 19.566], [8.202, 0.774, 20.505], [5.87, 4.807, 20.493], [10.347, 5.133, 20.495], [3.353, 1.092, 20.494], [1.851, 2.913, 20.683], [8.832, 6.946, 20.688], [4.362, 6.625, 20.696], [6.688, 2.594, 20.696], [11.27, 7.247, 21.6], [4.294, 3.206, 21.608], [1.174, 0.545, 21.592], [8.175, 4.546, 21.573], [6.721, 6.529, 21.704], [9.059, 2.481, 21.741], [2.934, 5.017, 21.746], [5.257, 0.984, 21.744], [13.271, 7.65, 22.691], [6.296, 3.613, 22.715], [9.527, 6.095, 22.7], [2.543, 2.06, 22.691]]}, "structure_relaxed_in_r2scan": {"lattice_angstrom": [[9.318, 0.0, 0.0], [4.659, 8.069, 0.0], [0.73, 0.615, 38.642]], "species": ["Co", "Co", "Co", "Co", "Co", "Co", "Co", "Co", "Co", "Co", "Co", "Co", "Co", "Co", "Co", "Co", "Si", "Si", "Si", "Si", "Co", "Si", "Si", "Si", "Si", "Co", "Co", "Co", "Al", "Al", "Al", "Al", "Al", "Al", "Al", "Al", "Al", "N", "N", "N", "N", "N", "N", "N", "N", "N", "Al", "Al", "Al", "Al", "Al", "Al", "Al", "Al", "Al", "N", "N", "N", "N", "N", "N", "N", "N", "N", "Al", "Al", "Al", "Al", "Al", "Al", "Al", "Al", "Al", "N", "N", "N", "N", "N", "N", "N", "N", "N", "Al", "Al", "Al", "Al", "Al", "Al", "Al", "Al", "Al", "N", "N", "N", "N", "N", "N", "N", "N", "N", "Al", "Al", "Al", "Al", "Al", "Al", "Al", "Al", "Al", "N", "N", "N", "N", "N", "N", "N", "N", "N", "Al", "Al", "Al", "Al", "Al", "Al", "Al", "Al", "Al", "N", "N", "N", "N", "N", "N", "N", "N", "N", "Al", "Al", "Al", "Al", "Al", "Al", "Al", "Al", "Al", "N", "N", "N", "N", "N", "N", "N", "N", "N", "Al", "Al", "Al", "Al", "Al", "Al", "Al", "Al", "Al", "N", "N", "N", "N", "N", "N", "N", "N", "N", "Al", "Al", "Al", "Al", "Al", "Al", "Al", "Al", "Al", "N", "N", "N", "N", "N", "N", "N", "N", "N", "Si", "Si", "Si", "Si", "Co", "Co", "Co", "Si", "Co", "Si", "Si", "Si", "Co", "Co", "Co", "Co", "Co", "Co", "Co", "Co", "Co", "Co", "Co", "Co", "Co", "Co", "Si", "Si", "Si", "Si", "Si", "Si", "Si", "Si", "Co", "Co", "Co", "Co", "Co", "Co", "Co", "Co", "Co", "Co", "Co", "Co", "Co", "Co", "Co", "Co", "Si", "Si", "Si", "Si", "Si", "Si", "Si", "Si", "Co", "Co", "Co", "Co", "Co", "Co", "Co", "Co", "Co", "Co", "Co", "Co", "Co", "Co", "Co", "Co", "Si", "Si", "Si", "Si", "Si", "Si", "Si", "Si"], "cartesian_positions_angstrom": [[6.522, 0.741, -15.73], [9.65, 3.374, -15.693], [7.339, 7.39, -15.688], [4.193, 4.777, -15.664], [6.649, 4.954, -14.964], [4.042, 1.351, -14.867], [11.039, 5.387, -14.848], [8.947, 0.938, -14.827], [5.221, 6.82, -14.733], [9.637, 7.296, -14.638], [2.624, 3.248, -14.643], [7.523, 2.788, -14.671], [1.802, 0.932, -13.695], [12.126, 7.219, -13.64], [8.752, 4.985, -13.654], [5.111, 3.183, -13.584], [6.264, 1.11, -13.466], [9.834, 2.952, -13.417], [7.587, 7.054, -13.36], [3.894, 5.119, -13.288], [6.106, 5.465, -12.772], [4.942, 7.506, -12.663], [10.092, 6.648, -12.577], [3.067, 2.58, -12.574], [7.23, 3.54, -12.603], [8.355, 1.412, -12.535], [11.15, 4.622, -12.476], [4.25, 0.65, -12.514], [6.193, 5.388, -10.396], [3.162, 0.039, -10.364], [12.346, 5.34, -10.331], [10.907, 2.792, -10.334], [9.394, 5.374, -10.319], [10.781, 8.066, -10.244], [4.636, 2.65, -10.218], [7.781, 2.681, -10.256], [9.31, 0.018, -10.234], [7.786, 6.28, -9.75], [1.571, 0.936, -9.733], [4.609, 6.263, -9.7], [6.194, 3.573, -9.683], [9.319, 3.596, -9.664], [7.715, 0.879, -9.684], [10.878, 6.306, -9.593], [3.144, 3.592, -9.587], [4.66, 0.912, -9.545], [7.767, 6.28, -7.835], [1.566, 0.911, -7.816], [4.643, 6.264, -7.805], [6.204, 3.59, -7.785], [9.323, 3.595, -7.772], [7.748, 0.894, -7.767], [10.874, 6.284, -7.728], [3.118, 3.593, -7.725], [4.657, 0.901, -7.695], [0.004, 0.005, -7.206], [6.213, 5.388, -7.196], [7.75, 8.062, -7.169], [7.764, 2.692, -7.18], [9.307, 5.385, -7.168], [1.552, 2.69, -7.164], [12.424, 5.385, -7.137], [4.668, 2.699, -7.126], [6.216, 0.004, -7.126], [0.004, 0.002, -5.298], [10.868, 2.687, -5.274], [12.426, 5.384, -5.26], [7.754, 8.063, -5.28], [4.663, 2.696, -5.252], [6.214, 5.385, -5.296], [10.874, 8.071, -5.251], [7.765, 2.692, -5.283], [9.31, 5.382, -5.277], [7.772, 0.9, -4.675], [9.317, 3.588, -4.676], [10.867, 6.274, -4.668], [1.549, 0.896, -4.675], [3.103, 3.587, -4.667], [4.664, 6.282, -4.678], [4.653, 0.895, -4.671], [6.218, 3.594, -4.672], [7.761, 6.276, -4.673], [7.765, 0.897, -2.781], [9.318, 3.586, -2.781], [10.871, 6.276, -2.781], [1.553, 0.897, -2.781], [3.106, 3.586, -2.781], [4.659, 6.276, -2.781], [4.659, 0.897, -2.781], [6.212, 3.586, -2.781], [7.765, 6.276, -2.781], [0.0, 0.0, -2.193], [10.871, 2.69, -2.193], [12.424, 5.38, -2.193], [7.765, 8.069, -2.193], [4.659, 2.69, -2.193], [6.212, 5.38, -2.193], [10.871, 8.069, -2.193], [7.765, 2.69, -2.193], [9.318, 5.38, -2.193], [0.0, 0.0, -0.294], [10.871, 2.69, -0.294], [12.424, 5.38, -0.294], [7.765, 8.069, -0.294], [4.659, 2.69, -0.294], [6.212, 5.38, -0.294], [10.871, 8.069, -0.294], [7.765, 2.69, -0.294], [9.318, 5.38, -0.294], [7.765, 0.897, 0.294], [9.318, 3.586, 0.294], [10.871, 6.276, 0.294], [1.553, 0.897, 0.294], [3.106, 3.586, 0.294], [4.659, 6.276, 0.294], [4.659, 0.897, 0.294], [6.212, 3.586, 0.294], [7.765, 6.276, 0.294], [7.765, 0.897, 2.193], [9.318, 3.586, 2.193], [10.871, 6.276, 2.193], [1.553, 0.897, 2.193], [3.106, 3.586, 2.193], [4.659, 6.276, 2.193], [4.659, 0.897, 2.193], [6.212, 3.586, 2.193], [7.765, 6.276, 2.193], [0.0, 0.0, 2.781], [10.871, 2.69, 2.781], [12.424, 5.38, 2.781], [7.765, 8.069, 2.781], [4.659, 2.69, 2.781], [6.212, 5.38, 2.781], [10.871, 8.069, 2.781], [7.765, 2.69, 2.781], [9.318, 5.38, 2.781], [-0.002, 0.002, 4.671], [10.872, 2.693, 4.682], [12.42, 5.385, 4.691], [7.765, 8.074, 4.683], [4.656, 2.691, 4.682], [6.21, 5.381, 4.695], [10.87, 8.068, 4.69], [7.762, 2.692, 4.69], [9.322, 5.386, 4.688], [7.77, 0.892, 5.259], [9.322, 3.589, 5.251], [10.872, 6.281, 5.283], [1.545, 0.897, 5.259], [3.107, 3.588, 5.271], [4.653, 6.29, 5.261], [4.659, 0.901, 5.272], [6.201, 3.582, 5.266], [7.768, 6.286, 5.251], [9.324, 3.597, 7.155], [7.77, 6.289, 7.158], [1.544, 0.902, 7.158], [7.773, 0.898, 7.16], [4.658, 6.294, 7.166], [6.189, 3.581, 7.184], [3.11, 3.585, 7.182], [4.654, 0.912, 7.184], [10.865, 6.28, 7.21], [6.209, 5.395, 7.672], [7.771, 2.688, 7.686], [9.302, 5.377, 7.73], [3.09, 0.024, 7.741], [3.124, 5.382, 7.754], [1.555, 2.682, 7.745], [6.222, 0.029, 7.76], [4.633, 2.682, 7.809], [9.318, 0.014, 7.814], [6.265, 5.378, 9.558], [7.778, 2.75, 9.566], [7.723, 8.06, 9.646], [12.425, 5.417, 9.661], [10.83, 2.681, 9.648], [10.894, 8.07, 9.668], [9.287, 5.382, 9.681], [0.018, 0.028, 9.749], [4.656, 2.694, 9.765], [6.224, 3.609, 10.049], [10.858, 6.282, 10.09], [7.735, 6.315, 10.133], [4.719, 6.262, 10.217], [9.321, 3.564, 10.164], [4.638, 0.836, 10.269], [3.04, 3.611, 10.282], [7.774, 0.974, 10.296], [1.566, 0.927, 10.372], [2.368, 4.018, 11.921], [5.223, 5.915, 11.924], [7.742, 1.728, 11.975], [4.629, 0.187, 11.963], [6.607, 3.921, 11.966], [10.499, 6.047, 12.029], [7.486, 6.695, 12.21], [1.518, 1.09, 12.298], [9.548, 3.166, 12.245], [8.554, 4.993, 13.062], [4.756, 3.474, 13.062], [11.804, 7.514, 13.063], [3.477, 5.456, 13.174], [5.904, 1.488, 13.192], [5.12, 7.486, 13.553], [3.41, 0.804, 13.783], [2.641, 2.994, 13.881], [9.697, 7.136, 14.046], [7.321, 3.308, 14.124], [8.284, 1.169, 14.114], [5.909, 5.231, 14.117], [10.601, 4.909, 14.187], [1.281, 1.336, 15.033], [12.131, 6.891, 15.157], [5.085, 2.84, 15.163], [8.276, 5.448, 15.205], [3.661, 4.767, 15.277], [6.004, 0.743, 15.288], [9.309, 3.185, 15.138], [6.891, 7.213, 15.073], [10.268, 5.929, 16.196], [3.245, 1.819, 16.145], [6.463, 4.338, 16.2], [8.818, 0.3, 16.197], [7.382, 2.233, 16.331], [5.06, 6.3, 16.295], [11.216, 3.621, 16.299], [8.807, 7.717, 16.278], [11.325, 7.952, 17.295], [4.325, 3.91, 17.291], [8.824, 4.212, 17.266], [1.83, 0.18, 17.226], [9.691, 2.027, 17.415], [7.346, 6.071, 17.445], [12.182, 5.754, 17.445], [5.181, 1.712, 17.434], [9.78, 6.337, 18.368], [2.799, 2.282, 18.358], [13.641, 7.736, 18.372], [6.645, 3.703, 18.379], [5.192, 5.657, 18.499], [7.526, 1.624, 18.524], [10.759, 4.095, 18.502], [3.754, 0.062, 18.51], [11.769, 6.776, 19.456], [4.777, 2.734, 19.459], [8.017, 5.2, 19.449], [1.03, 1.179, 19.438], [8.898, 3.114, 19.603], [6.555, 7.159, 19.586], [3.408, 4.542, 19.605], [5.735, 0.516, 19.6], [8.187, 0.756, 20.536], [5.849, 4.793, 20.544], [10.325, 5.103, 20.541], [3.336, 1.067, 20.542], [1.875, 2.92, 20.721], [8.86, 6.949, 20.717], [4.39, 6.633, 20.726], [6.727, 2.609, 20.726], [11.302, 7.24, 21.625], [4.297, 3.195, 21.633], [1.178, 0.551, 21.623], [8.176, 4.569, 21.636], [6.701, 6.546, 21.747], [9.059, 2.48, 21.793], [2.943, 5.003, 21.799], [5.264, 0.961, 21.786], [13.292, 7.635, 22.74], [6.264, 3.565, 22.767], [9.608, 6.11, 22.726], [2.551, 2.054, 22.729]]}}], "notes_on_the_results": {"notes": ["the relaxation of cell 1 stopped before it had settled, so those values aren't a fully relaxed interface's", "the search could add or remove atoms at the chemical potentials given, as if from a reservoir, and the interface energy includes what that gained; had the two crystals been their only source, with pure elements left over, the same cells would give 2.91 J/m², or less if those elements reacted in turn"]}, "run_times": ["structure search with the learned potential PET-MAD (272 atoms): 1,205 s on 16 vCPUs (Intel Xeon).", "r²SCAN relaxation in our DFT code (272 atoms): 5,396 s on 16 vCPUs (Intel Xeon).", "r²SCAN single point in our DFT code (272 atoms): 7,369 s on 60 vCPUs (Intel Xeon)."]}